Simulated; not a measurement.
{"formula": "HoAl2", "space_group": "Fd-3m", "property": "electron–phonon coupling and superconductivity", "method": {"name": "Harmonic phonons and their coupling to the electrons by linear response in r²SCAN, without spin–orbit coupling, and then the isotropic Eliashberg equations, with an assumed μ* of 0.13, the conventional value (arXiv:cond-mat/9604124), which we take at the phonons' root mean square energy", "program": "our DFT code", "known_error": "In our tests on 39 superconductors it gave 0.3 to 5.5 times the measured transition temperature, and typically 1.3 times, on 20 its λ was typically 1.5 times the value inferred from experiment, and a few metals that hardly superconduct, or don't, got transitions of up to 12 K, but no crystal in those tests has 4f moments."}, "notes": ["The mesh of phonons stands for a supercell 14 Å wide. The electrons' smearing of 0.4 eV, with which the phonons were calculated, can hide a weak charge-density wave. For the sums over the Fermi surface, the phonons and their coupling were interpolated onto a much denser mesh.", "The 4f moments of Ho, which would break the pairs and could remove any transition, are left out.", "Our own script gets the gap at 0 K, which is Δ and not 2Δ, from the isotropic transition by Mitrović's fit, the coherence length from that gap, and the penetration depth from λ and the plasma energy, as means over directions for a crystal without defects.", "The remaining notes are on the crystal's structure and ground state.", "Ho is calculated as trivalent, with its 4f electrons held in the core, so their moment and levels are left out. Its PAW file is pslibrary's, regenerated with an added f projector that was set by agreement with VASP."], "caution": "Some of these results are doubtful; see the notes after them.", "values": {"electron_phonon_coupling_lambda": 0.43, "lambda_by_the_element_that_moves": {"Ho": 0.2, "Al": 0.23}, "three_lowest_branches_share_of_lambda_percent": 24, "most_strongly_coupled_share_of_the_zone_that_gives_half_of_lambda_percent": 44, "superconducting_temperature_without_4f_moments_K": 0.63, "superconducting_temperature_at_other_mu_star_without_4f_moments_K": {"0.10": 1.3, "0.16": 0.25}, "superconducting_temperature_anisotropic_without_4f_moments_K": 0.7, "superconducting_temperature_by_mcmillans_formula_without_4f_moments_K": 0.74, "superconducting_temperature_by_allen_and_dynes_formula_without_4f_moments_K": 0.75, "superconducting_gap_without_4f_moments_meV": 0.095, "london_penetration_depth_without_4f_moments_nm": 62, "coherence_length_without_4f_moments_nm": 620, "sommerfeld_coefficient_with_phonon_enhancement_mJ_per_K2_per_mol_of_formula_units": 6.6, "states_of_both_spins_at_fermi_level_per_eV_per_atom": 0.65, "plasma_energy_eV": 3.8, "root_mean_square_fermi_speed_1e6_m_per_s": 0.41, "coupling_weighted_logarithmic_mean_phonon_energy_meV": 19, "coupling_weighted_root_mean_square_phonon_energy_meV": 24, "lambda_times_mean_square_phonon_energy_meV2": 250, "phonon_energy_below_which_half_of_lambda_lies_meV": 22, "highest_phonon_energy_meV": 50}, "structure": {"origin_choice": 2, "cell": {"a": 7.802}, "sites": [["Ho", "8a", 0.125, 0.125, 0.125], ["Al", "16d", 0.5, 0.5, 0.5]], "relaxed_in": "r²SCAN", "starting_structure": "a calculated one from the Materials Project"}, "ground_state": {"method": "r²SCAN", "program": "our DFT code", "energy_above_hull_meV_per_atom": 0, "magnetic_order_without_4f_moments": "none"}, "notes_on_the_results": {"notes": ["The anisotropic transition temperature is from equations that let the gap vary over the Fermi surface, and follow the density of states away from the Fermi level. At a quarter of that temperature, the middle 90% of the states at the Fermi level have gaps of 0.091 to 0.117 meV, a spread of 25% of their mean. With a transition under 1 K, that spread is unsure, and isn't among the values.", "With an eighth of the points on the mesh for the Fermi surface, λ comes out within 1%, and the transition within 0.1 K. The full mesh's density of states is within 3% of the converged one. The phonons' own mesh wasn't refined. At q = (0.5, 0.5, 0.5) in the reciprocal axes of the cell that is given, where a distortion would double the primitive cell, the phonons are merely interpolated, so an instability there could be missed.", "The remaining notes are on the crystal's structure and ground state.", "Learned potentials relaxed some other structures of this formula and put them higher, and DFT didn't calculate them, so one may still be lower."]}, "run_times": {"this_property": ["Our DFT code, r²SCAN single point, 2 runs (6 atoms): 4 s (4×4×4 k-mesh) and 5 s (9×9×9 k-mesh) on 4 vCPUs (Intel Xeon).", "Our DFT code, r²SCAN relaxation (6 atoms, 7×7×7 k-mesh, 2 steps): 5 s on 4 vCPUs (Intel Xeon).", "Our DFT code, r²SCAN DFPT electron–phonon coupling with its ground state, Boltzmann resistivity and Eliashberg equations (6 atoms, 432 k-points, 16-point q-mesh, 16,000-point fine k- and q-mesh): 24 min on 16 vCPUs (Intel Xeon).", "Together these used 6.5 vCPU-hours."]}}